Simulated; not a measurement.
{"material": "amorphous Al₀.₉Nd₀.₁O₁.₀₉N₀.₂₇ on SiGe", "family": "amorphous insulators on silicon, germanium and other cubic channels", "design": {"channel": "SiGe", "host": "Al", "guest": "Nd", "share": 0.1, "nitrogen": 0.2}, "what": "one periodic stack of amorphous Al₀.₉Nd₀.₁O₁.₀₉N₀.₂₇ and SiGe(001), with two interfaces", "formula": "Al55Nd6Ge44N19O79Si44", "method": "A stack is periodic, with two abrupt interfaces on SiGe(001), and has no native oxide, interlayer, hydrogen or fixed charge. The insulator has just enough extra anions to take the electrons of the faces' cut bonds. The channel is an unstrained, ordered cell of eight atoms, and not a random alloy. The insulator was melted and quenched between the faces by the learned potential PET-MAD, with every mass set to 25 u, under restraints that keep the channel whole, its back bonds free of anions, the anions apart and the film unpolarised. Then r²SCAN relaxed it for up to about eight steps at one k-point, with the channel's inner planes held, and lined up the two sides by the potentials at their atoms. The insulator's edges are medians over 6 cells of the glass alone, which PET-MAD quenched and r²SCAN relaxed. They are from PBE0 with 1/ε∞ of exact exchange, in one snapshot of PET-MAD's zero-point and 300 K vibrations. The channel's edges are HSE06's at r²SCAN's lattice, with the valence edge raised as spin–orbit coupling raises r²SCAN's. The code is our DFT code, but for the channel's lattice and spin–orbit shift and the glass's ε∞, which are VASP's.", "check_against_measurements": {"summary": "This method failed its check, against internal photoemission from one group on 12 channels and photoemission from seven groups on silicon. Between channels, a change in the insulator's conduction edge over the channel's valence edge was 0.68 eV off (root mean square), where 0.5 was allowed and predicting no change gives 0.70. A change of insulator was 0.69 eV off for electrons, against 0.64, and 0.87 for holes, against 0.92. Without silica, both were about twice as far off as predicting no change. Against internal photoemission, the conduction edges of insulators other than silica lay 0.5 eV too low on silicon, on average, and 0.5 eV too high on germanium. Barriers for holes were 0.7 eV too high on average, and Al₂O₃'s and HfO₂'s on silicon 0.9 to 2.3 eV too high. Nine of the alloy channels weren't compared, SiGe among them. The channel's gap, which the barrier for electrons subtracts, is unchecked, as are the density, the permittivity and the bonds.", "properties": {}}, "known_limit": "Where our DFT code holds a lanthanide's 4f shell in the core, it uses pslibrary's PAW files with an added f projector. That projector was set by agreement with VASP, so a repeat in VASP isn't wholly independent.", "caveats": ["The potential feels no long-range field, and it sets where the ions near the interface end up, and so the interface's dipole. Melting eight pairs again in r²SCAN moved their mean barriers by up to 0.7 eV, and the standard errors leave that out.", "A stack has a gap if r²SCAN gives it over 0.3 eV at its one k-point. The others are averaged in, and the mean is unsound if they are the majority.", "The learned potential treated Nd as La. DFT has Nd with its 4f shell in the core, so the edges leave out any 4f levels.", "By our own rule, a cell is partly crystallised if its cations' strongest Bragg peak is over half a perfect crystal's. Glassy ones have 0.15 to 0.4 of it, and some lie between.", "The hybrid's gaps of these glasses can miss those of real films by about 2 eV either way. Silica's is 9.9 eV against a measured 8.9 (Afanas'ev and Stesmans, 2000)."], "this_stack": {"electron_barrier_ev": 1.7, "hole_barrier_ev": 3.169, "r2scan_gap_at_one_k_point_ev": 0.873}, "mean_of_all_stacks": {"electron_barrier_ev": 2.13, "hole_barrier_ev": 2.737, "percent_with_a_gap": 70.0}, "partly_crystallised": false, "strongest_bragg_peak_of_the_cations": 0.192, "mean_atom_of_the_channel_faces": {"bonds_to_insulator_anions": 2.0, "bonds_to_insulator_cations": 0.375, "bonds_along_the_face": 0.0, "share_with_under_four_bonds": 0.0}, "largest_force_left_ev_angstrom": 0.082, "quench_ps": 13.8, "structure_from_learned_potential": {"lattice_angstrom": [[11.106, 0.0, 0.0], [0.0, 11.106, 0.0], [0.0, 0.0, 32.216]], "sites_fractional": [["Si", 0.9807, 0.9577, 0.4336], ["Ge", 0.2506, 0.2646, 0.4252], ["Si", 0.0305, 0.5209, 0.4291], ["Ge", 0.245, 0.7322, 0.4196], ["Si", 0.5071, 0.0061, 0.4202], ["Ge", 0.7112, 0.2289, 0.4276], ["Si", 0.4638, 0.4659, 0.4383], ["Ge", 0.7706, 0.739, 0.4378], ["Si", 0.1162, 0.3784, 0.3844], ["Ge", 0.3697, 0.1238, 0.3828], ["Si", 0.1158, 0.8728, 0.3853], ["Ge", 0.3931, 0.6101, 0.3865], ["Si", 0.6072, 0.3799, 0.3887], ["Ge", 0.88, 0.1174, 0.3938], ["Si", 0.6306, 0.8615, 0.3901], ["Ge", 0.8843, 0.6209, 0.3874], ["Si", 0.9986, 0.2443, 0.3461], ["Ge", 0.2404, 0.9986, 0.3433], ["Si", 0.9988, 0.7468, 0.3432], ["Ge", 0.2474, 0.5009, 0.3436], ["Si", 0.5, 0.25, 0.3435], ["Ge", 0.7489, 0.9965, 0.347], ["Si", 0.508, 0.7463, 0.3452], ["Ge", 0.7437, 0.5004, 0.3467], ["Si", 0.1223, 0.125, 0.3016], ["Ge", 0.3778, 0.375, 0.3016], ["Si", 0.1223, 0.625, 0.3016], ["Ge", 0.3778, 0.875, 0.3016], ["Si", 0.6223, 0.125, 0.3016], ["Ge", 0.8778, 0.375, 0.3016], ["Si", 0.6223, 0.625, 0.3016], ["Ge", 0.8778, 0.875, 0.3016], ["Si", 0.0027, 0.0, 0.2586], ["Ge", 0.2472, 0.25, 0.2586], ["Si", 0.0027, 0.5, 0.2586], ["Ge", 0.2472, 0.75, 0.2586], ["Si", 0.5027, 0.0, 0.2586], ["Ge", 0.7472, 0.25, 0.2586], ["Si", 0.5027, 0.5, 0.2586], ["Ge", 0.7472, 0.75, 0.2586], ["Si", 0.1223, 0.375, 0.2155], ["Ge", 0.3778, 0.125, 0.2155], ["Si", 0.1223, 0.875, 0.2155], ["Ge", 0.3778, 0.625, 0.2155], ["Si", 0.6223, 0.375, 0.2155], ["Ge", 0.8778, 0.125, 0.2155], ["Si", 0.6223, 0.875, 0.2155], ["Ge", 0.8778, 0.625, 0.2155], ["Si", 0.0027, 0.25, 0.1724], ["Ge", 0.2472, 0.0, 0.1724], ["Si", 0.0027, 0.75, 0.1724], ["Ge", 0.2472, 0.5, 0.1724], ["Si", 0.5027, 0.25, 0.1724], ["Ge", 0.7472, 0.0, 0.1724], ["Si", 0.5027, 0.75, 0.1724], ["Ge", 0.7472, 0.5, 0.1724], ["Si", 0.1223, 0.125, 0.1293], ["Ge", 0.3778, 0.375, 0.1293], ["Si", 0.1223, 0.625, 0.1293], ["Ge", 0.3778, 0.875, 0.1293], ["Si", 0.6223, 0.125, 0.1293], ["Ge", 0.8778, 0.375, 0.1293], ["Si", 0.6223, 0.625, 0.1293], ["Ge", 0.8778, 0.875, 0.1293], ["Si", 0.0001, 0.004, 0.0826], ["Ge", 0.2465, 0.2501, 0.0848], ["Si", 0.0017, 0.504, 0.0876], ["Ge", 0.2451, 0.7521, 0.0851], ["Si", 0.5046, 0.0039, 0.0856], ["Ge", 0.7472, 0.2421, 0.083], ["Si", 0.505, 0.5006, 0.0855], ["Ge", 0.7492, 0.7475, 0.0855], ["Si", 0.1116, 0.3775, 0.0443], ["Ge", 0.3907, 0.1379, 0.0417], ["Si", 0.1221, 0.8762, 0.0397], ["Ge", 0.3851, 0.6346, 0.0434], ["Si", 0.6135, 0.366, 0.0419], ["Ge", 0.8782, 0.1248, 0.0338], ["Si", 0.6294, 0.8803, 0.0436], ["Ge", 0.8869, 0.6276, 0.0425], ["Si", 0.9789, 0.2871, 0.9943], ["Ge", 0.2597, 0.0091, 0.0016], ["Si", 0.9927, 0.7609, 0.9947], ["Ge", 0.2648, 0.487, 0.0069], ["Si", 0.4799, 0.2745, 0.9898], ["Ge", 0.7678, 0.961, 0.9905], ["Si", 0.4887, 0.783, 0.0019], ["Ge", 0.7673, 0.4764, 0.0068], ["O", 0.9586, 0.7087, 0.7295], ["O", 0.9652, 0.4706, 0.6703], ["O", 0.8823, 0.5322, 0.5569], ["Al", 0.5474, 0.1878, 0.4884], ["N", 0.9275, 0.9106, 0.5633], ["O", 0.5497, 0.7324, 0.9588], ["O", 0.4345, 0.9473, 0.4582], ["Al", 0.1727, 0.6645, 0.4941], ["O", 0.9187, 0.8725, 0.8911], ["Al", 0.5827, 0.5917, 0.9318], ["O", 0.2191, 0.3491, 0.5502], ["O", 0.5266, 0.7677, 0.5202], ["O", 0.8017, 0.5149, 0.7488], ["Al", 0.9267, 0.0459, 0.679], ["Al", 0.4572, 0.9479, 0.8449], ["Al", 0.5218, 0.9492, 0.769], ["O", 0.4232, 0.2226, 0.7697], ["O", 0.256, 0.8144, 0.9169], ["Al", 0.1589, 0.618, 0.8294], ["O", 0.0796, 0.1373, 0.554], ["O", 0.2578, 0.6971, 0.7897], ["Al", 0.7998, 0.9973, 0.8807], ["Nd", 0.2786, 0.2694, 0.8316], ["Al", 0.3546, 0.5588, 0.7786], ["Al", 0.9337, 0.0689, 0.563], ["Al", 0.2883, 0.2921, 0.504], ["O", 0.7032, 0.8791, 0.8592], ["Al", 0.4453, 0.5906, 0.865], ["Al", 0.3194, 0.1171, 0.7472], ["O", 0.0347, 0.0031, 0.6392], ["O", 0.5966, 0.945, 0.6069], ["O", 0.2342, 0.5492, 0.9514], ["N", 0.5382, 0.2238, 0.9442], ["O", 0.4163, 0.9443, 0.5459], ["Al", 0.0537, 0.1388, 0.4983], ["O", 0.6262, 0.3615, 0.7125], ["O", 0.0984, 0.8951, 0.7852], ["Al", 0.9799, 0.3407, 0.7037], ["Al", 0.9934, 0.858, 0.6133], ["Al", 0.7945, 0.2857, 0.6101], ["O", 0.1221, 0.1585, 0.8794], ["O", 0.6736, 0.899, 0.762], ["Al", 0.6771, 0.8108, 0.8106], ["Al", 0.742, 0.48, 0.5708], ["O", 0.7075, 0.5366, 0.9587], ["Nd", 0.1114, 0.9422, 0.8758], ["Nd", 0.7872, 0.4847, 0.8371], ["O", 0.9289, 0.7354, 0.6432], ["Al", 0.106, 0.668, 0.5699], ["Al", 0.5545, 0.3343, 0.8993], ["O", 0.7894, 0.4508, 0.6226], ["Nd", 0.778, 0.6228, 0.6807], ["N", 0.2479, 0.0485, 0.9459], ["Al", 0.73, 0.9468, 0.712], ["O", 0.4498, 0.2919, 0.6745], ["Al", 0.696, 0.0626, 0.6214], ["O", 0.4867, 0.2754, 0.853], ["O", 0.92, 0.0861, 0.85], ["N", 0.906, 0.9675, 0.727], ["Al", 0.8993, 0.6316, 0.7728], ["O", 0.1909, 0.1442, 0.777], ["O", 0.5657, 0.5406, 0.6579], ["Al", 0.2493, 0.4899, 0.576], ["Al", 0.3328, 0.434, 0.931], ["N", 0.4732, 0.4843, 0.9093], ["Nd", 0.987, 0.1186, 0.7777], ["O", 0.7284, 0.3275, 0.5609], ["Al", 0.7416, 0.3648, 0.7493], ["O", 0.0936, 0.3832, 0.7356], ["Al", 0.5503, 0.2178, 0.8072], ["Al", 0.1136, 0.2683, 0.583], ["Al", 0.0799, 0.4257, 0.7868], ["O", 0.8604, 0.2764, 0.7322], ["N", 0.1477, 0.6131, 0.4414], ["O", 0.8033, 0.1304, 0.5858], ["O", 0.2993, 0.9332, 0.8364], ["O", 0.2649, 0.3171, 0.9045], ["O", 0.0452, 0.9831, 0.4804], ["O", 0.6878, 0.2766, 0.4832], ["O", 0.6941, 0.4065, 0.8926], ["N", 0.4873, 0.9548, 0.9003], ["O", 0.0856, 0.701, 0.8728], ["Al", 0.6126, 0.8394, 0.9065], ["O", 0.6815, 0.214, 0.6422], ["Al", 0.1371, 0.1187, 0.6603], ["O", 0.2379, 0.6099, 0.5394], ["O", 0.3973, 0.8552, 0.6656], ["O", 0.9608, 0.4871, 0.4718], ["O", 0.5142, 0.8311, 0.8108], ["O", 0.2828, 0.6049, 0.8711], ["O", 0.3906, 0.8872, 0.9852], ["Al", 0.3549, 0.926, 0.9319], ["O", 0.9634, 0.3089, 0.6003], ["O", 0.0417, 0.7093, 0.9494], ["O", 0.4096, 0.1949, 0.517], ["Al", 0.0259, 0.8545, 0.7376], ["N", 0.3628, 0.3722, 0.9831], ["O", 0.68, 0.3075, 0.7949], ["O", 0.5288, 0.0569, 0.8108], ["N", 0.171, 0.2185, 0.4729], ["N", 0.1075, 0.5308, 0.6025], ["O", 0.7804, 0.6947, 0.8025], ["O", 0.1313, 0.7821, 0.6054], ["O", 0.8867, 0.8587, 0.4573], ["Al", 0.299, 0.9242, 0.6985], ["O", 0.0661, 0.2336, 0.9592], ["Al", 0.4919, 0.4431, 0.695], ["O", 0.8833, 0.8488, 0.9819], ["O", 0.892, 0.1439, 0.5124], ["Al", 0.5268, 0.8472, 0.5694], ["Al", 0.5419, 0.8369, 0.651], ["Al", 0.1954, 0.671, 0.9156], ["Al", 0.2594, 0.8626, 0.7885], ["Al", 0.593, 0.2188, 0.6894], ["O", 0.0352, 0.2979, 0.8171], ["O", 0.2321, 0.4676, 0.8026], ["Al", 0.1885, 0.1956, 0.9287], ["N", 0.0291, 0.7074, 0.5186], ["O", 0.5234, 0.544, 0.475], ["N", 0.7584, 0.6641, 0.4885], ["N", 0.5898, 0.1203, 0.4392], ["O", 0.3846, 0.4957, 0.5997], ["Al", 0.6072, 0.6312, 0.5093], ["O", 0.8574, 0.5899, 0.8979], ["Al", 0.3532, 0.1926, 0.6477], ["O", 0.5195, 0.7355, 0.6073], ["N", 0.0094, 0.5614, 0.8057], ["N", 0.3628, 0.3625, 0.4563], ["Nd", 0.1158, 0.6496, 0.6715], ["Al", 0.9629, 0.857, 0.5125], ["O", 0.7897, 0.0034, 0.6584], ["O", 0.9152, 0.3561, 0.887], ["O", 0.5739, 0.6865, 0.8851], ["O", 0.4719, 0.5533, 0.8139], ["O", 0.3935, 0.519, 0.7275], ["Al", 0.9466, 0.7179, 0.9017], ["O", 0.6103, 0.0714, 0.7098], ["O", 0.4358, 0.1414, 0.6065], ["Al", 0.5114, 0.5763, 0.6082], ["O", 0.6133, 0.5629, 0.5611], ["Al", 0.4614, 0.0963, 0.5577], ["O", 0.2798, 0.7758, 0.4776], ["Al", 0.5985, 0.084, 0.9195], ["Al", 0.7489, 0.2009, 0.5292], ["Al", 0.8272, 0.4414, 0.924], ["O", 0.6107, 0.1123, 0.5338], ["Al", 0.9827, 0.2323, 0.8657], ["O", 0.0081, 0.1882, 0.6821], ["Al", 0.959, 0.4683, 0.6135], ["N", 0.3619, 0.9482, 0.7511], ["N", 0.7049, 0.9606, 0.9386], ["Al", 0.4038, 0.8556, 0.4987], ["N", 0.2779, 0.0927, 0.6878], ["O", 0.1559, 0.8457, 0.703], ["Al", 0.9041, 0.595, 0.5074], ["N", 0.8753, 0.3853, 0.9758], ["O", 0.6659, 0.814, 0.6831], ["O", 0.6969, 0.1224, 0.8796], ["O", 0.2018, 0.2261, 0.6258]]}, "structure_after_r2scan": {"lattice_angstrom": [[11.106, 0.0, 0.0], [0.0, 11.106, 0.0], [0.0, 0.0, 32.216]], "sites_fractional": [["Si", 0.9814, 0.9582, 0.4349], ["Ge", 0.2616, 0.2558, 0.4269], ["Si", 0.0363, 0.5172, 0.4317], ["Ge", 0.245, 0.731, 0.422], ["Si", 0.5125, 0.004, 0.4241], ["Ge", 0.7067, 0.2278, 0.4274], ["Si", 0.4737, 0.4633, 0.4391], ["Ge", 0.7744, 0.7375, 0.4393], ["Si", 0.126, 0.3751, 0.3873], ["Ge", 0.3753, 0.1145, 0.3838], ["Si", 0.1173, 0.871, 0.3868], ["Ge", 0.3921, 0.6096, 0.3886], ["Si", 0.6112, 0.3782, 0.3879], ["Ge", 0.8809, 0.1196, 0.3955], ["Si", 0.6325, 0.8595, 0.392], ["Ge", 0.8893, 0.6183, 0.3892], ["Si", 0.0022, 0.2463, 0.347], ["Ge", 0.24, 0.9972, 0.3432], ["Si", 0.999, 0.7466, 0.3436], ["Ge", 0.2475, 0.5012, 0.3441], ["Si", 0.4987, 0.2488, 0.3437], ["Ge", 0.7497, 0.9955, 0.3477], ["Si", 0.5082, 0.7456, 0.346], ["Ge", 0.746, 0.5011, 0.3463], ["Si", 0.1223, 0.125, 0.3016], ["Ge", 0.3778, 0.375, 0.3016], ["Si", 0.1223, 0.625, 0.3016], ["Ge", 0.3778, 0.875, 0.3016], ["Si", 0.6223, 0.125, 0.3016], ["Ge", 0.8778, 0.375, 0.3016], ["Si", 0.6223, 0.625, 0.3016], ["Ge", 0.8778, 0.875, 0.3016], ["Si", 0.0027, 0.0, 0.2586], ["Ge", 0.2472, 0.25, 0.2586], ["Si", 0.0027, 0.5, 0.2586], ["Ge", 0.2472, 0.75, 0.2586], ["Si", 0.5027, 0.0, 0.2586], ["Ge", 0.7472, 0.25, 0.2586], ["Si", 0.5027, 0.5, 0.2586], ["Ge", 0.7472, 0.75, 0.2586], ["Si", 0.1223, 0.375, 0.2155], ["Ge", 0.3778, 0.125, 0.2155], ["Si", 0.1223, 0.875, 0.2155], ["Ge", 0.3778, 0.625, 0.2155], ["Si", 0.6223, 0.375, 0.2155], ["Ge", 0.8778, 0.125, 0.2155], ["Si", 0.6223, 0.875, 0.2155], ["Ge", 0.8778, 0.625, 0.2155], ["Si", 0.0027, 0.25, 0.1724], ["Ge", 0.2472, 0.0, 0.1724], ["Si", 0.0027, 0.75, 0.1724], ["Ge", 0.2472, 0.5, 0.1724], ["Si", 0.5027, 0.25, 0.1724], ["Ge", 0.7472, 0.0, 0.1724], ["Si", 0.5027, 0.75, 0.1724], ["Ge", 0.7472, 0.5, 0.1724], ["Si", 0.1223, 0.125, 0.1293], ["Ge", 0.3778, 0.375, 0.1293], ["Si", 0.1223, 0.625, 0.1293], ["Ge", 0.3778, 0.875, 0.1293], ["Si", 0.6223, 0.125, 0.1293], ["Ge", 0.8778, 0.375, 0.1293], ["Si", 0.6223, 0.625, 0.1293], ["Ge", 0.8778, 0.875, 0.1293], ["Si", 0.9986, 0.0054, 0.0827], ["Ge", 0.2479, 0.2499, 0.0849], ["Si", 0.003, 0.5029, 0.0877], ["Ge", 0.2404, 0.755, 0.0873], ["Si", 0.5027, 0.0049, 0.0865], ["Ge", 0.7466, 0.2439, 0.0833], ["Si", 0.5036, 0.5022, 0.0862], ["Ge", 0.7507, 0.7452, 0.0869], ["Si", 0.1142, 0.3774, 0.0443], ["Ge", 0.3928, 0.1392, 0.0406], ["Si", 0.1232, 0.8784, 0.0402], ["Ge", 0.3768, 0.6367, 0.0471], ["Si", 0.6153, 0.3706, 0.0419], ["Ge", 0.8754, 0.1255, 0.0338], ["Si", 0.6256, 0.8757, 0.0474], ["Ge", 0.8882, 0.6278, 0.0428], ["Si", 0.983, 0.2856, 0.9954], ["Ge", 0.2642, 0.0067, 0.0008], ["Si", 0.9926, 0.7649, 0.9966], ["Ge", 0.2673, 0.4886, 0.0076], ["Si", 0.485, 0.2794, 0.9901], ["Ge", 0.7592, 0.9547, 0.9952], ["Si", 0.482, 0.7804, 0.0066], ["Ge", 0.7722, 0.4765, 0.0069], ["O", 0.9724, 0.7112, 0.7307], ["O", 0.9633, 0.4729, 0.6711], ["O", 0.8873, 0.5322, 0.5593], ["Al", 0.5252, 0.2141, 0.4861], ["N", 0.9284, 0.9114, 0.564], ["O", 0.5344, 0.6984, 0.9707], ["O", 0.4385, 0.9477, 0.4621], ["Al", 0.178, 0.6646, 0.4968], ["O", 0.9326, 0.8843, 0.893], ["Al", 0.5864, 0.5942, 0.9351], ["O", 0.2167, 0.3533, 0.5525], ["O", 0.5302, 0.7664, 0.5236], ["O", 0.8099, 0.518, 0.7493], ["Al", 0.9288, 0.0492, 0.6817], ["Al", 0.4693, 0.9605, 0.8413], ["Al", 0.5401, 0.9938, 0.7592], ["O", 0.4193, 0.236, 0.7736], ["O", 0.2664, 0.8204, 0.9172], ["Al", 0.1659, 0.6242, 0.8311], ["O", 0.0729, 0.1406, 0.5539], ["O", 0.2675, 0.7042, 0.7929], ["Al", 0.8248, 0.9996, 0.8747], ["Nd", 0.2825, 0.2761, 0.8324], ["Al", 0.3619, 0.5673, 0.7807], ["Al", 0.9267, 0.0704, 0.5626], ["Al", 0.2853, 0.2929, 0.5067], ["O", 0.7201, 0.8863, 0.8573], ["Al", 0.4526, 0.5987, 0.867], ["Al", 0.3236, 0.126, 0.7478], ["O", 0.0323, 0.0014, 0.642], ["O", 0.613, 0.9382, 0.6104], ["O", 0.2398, 0.5547, 0.9527], ["N", 0.5476, 0.2297, 0.945], ["O", 0.4243, 0.9449, 0.5498], ["Al", 0.0496, 0.1441, 0.4983], ["O", 0.6283, 0.3718, 0.7139], ["O", 0.1139, 0.9, 0.7875], ["Al", 0.9847, 0.3441, 0.7048], ["Al", 0.9918, 0.8585, 0.6138], ["Al", 0.7984, 0.2817, 0.6118], ["O", 0.126, 0.161, 0.8795], ["O", 0.6801, 0.9081, 0.7602], ["Al", 0.679, 0.8177, 0.8086], ["Al", 0.746, 0.4763, 0.5711], ["O", 0.7177, 0.5361, 0.9579], ["Nd", 0.1306, 0.9462, 0.8768], ["Nd", 0.8064, 0.4877, 0.838], ["O", 0.9268, 0.7343, 0.6438], ["Al", 0.1096, 0.6702, 0.5723], ["Al", 0.5615, 0.3408, 0.8996], ["O", 0.7894, 0.4485, 0.6235], ["Nd", 0.7798, 0.6005, 0.6804], ["N", 0.2558, 0.0513, 0.9451], ["Al", 0.7679, 0.9093, 0.7146], ["O", 0.446, 0.3039, 0.6751], ["Al", 0.6979, 0.0639, 0.6273], ["O", 0.4908, 0.2769, 0.8547], ["O", 0.9307, 0.091, 0.8439], ["N", 0.9258, 0.9608, 0.7286], ["Al", 0.9063, 0.6368, 0.7731], ["O", 0.1971, 0.1521, 0.7785], ["O", 0.5724, 0.5446, 0.659], ["Al", 0.2515, 0.4917, 0.5791], ["Al", 0.3381, 0.4395, 0.931], ["N", 0.481, 0.4878, 0.9101], ["Nd", 0.0003, 0.1229, 0.7763], ["O", 0.7391, 0.3232, 0.5617], ["Al", 0.7456, 0.3692, 0.7505], ["O", 0.0985, 0.3939, 0.7354], ["Al", 0.5519, 0.2321, 0.807], ["Al", 0.1133, 0.2668, 0.5839], ["Al", 0.0873, 0.4333, 0.7868], ["O", 0.866, 0.2801, 0.7343], ["N", 0.1538, 0.6087, 0.4451], ["O", 0.8137, 0.1246, 0.5951], ["O", 0.309, 0.948, 0.8374], ["O", 0.268, 0.322, 0.905], ["O", 0.0442, 0.9875, 0.4819], ["O", 0.6777, 0.2947, 0.4814], ["O", 0.7032, 0.4084, 0.8914], ["N", 0.4973, 0.9697, 0.8974], ["O", 0.0941, 0.7101, 0.8743], ["Al", 0.6216, 0.8538, 0.9021], ["O", 0.6822, 0.2174, 0.6459], ["Al", 0.1407, 0.1154, 0.6609], ["O", 0.2422, 0.6127, 0.5429], ["O", 0.4251, 0.8617, 0.6714], ["O", 0.9656, 0.4853, 0.4747], ["O", 0.5227, 0.833, 0.8146], ["O", 0.2888, 0.6078, 0.8733], ["O", 0.3952, 0.8889, 0.9855], ["Al", 0.3692, 0.9322, 0.9307], ["O", 0.9675, 0.3106, 0.6032], ["O", 0.0452, 0.7169, 0.9512], ["O", 0.3986, 0.1923, 0.5218], ["Al", 0.0481, 0.8533, 0.74], ["N", 0.3671, 0.3765, 0.9837], ["O", 0.6843, 0.3204, 0.797], ["O", 0.5496, 0.0698, 0.809], ["N", 0.1696, 0.2255, 0.4743], ["N", 0.1107, 0.5343, 0.6056], ["O", 0.7852, 0.7016, 0.8013], ["O", 0.1315, 0.7843, 0.6081], ["O", 0.8894, 0.8583, 0.4591], ["Al", 0.3152, 0.9273, 0.7006], ["O", 0.0726, 0.231, 0.9611], ["Al", 0.4921, 0.4524, 0.6961], ["O", 0.8818, 0.8512, 0.9849], ["O", 0.8838, 0.1476, 0.5134], ["Al", 0.5336, 0.8477, 0.5724], ["Al", 0.5625, 0.8276, 0.6536], ["Al", 0.2038, 0.6769, 0.9168], ["Al", 0.2762, 0.8705, 0.7902], ["Al", 0.5867, 0.2315, 0.6906], ["O", 0.0397, 0.3046, 0.8161], ["O", 0.2385, 0.4725, 0.8043], ["Al", 0.1928, 0.199, 0.9287], ["N", 0.0331, 0.7075, 0.521], ["O", 0.5263, 0.5454, 0.4763], ["N", 0.7632, 0.6649, 0.4911], ["N", 0.5876, 0.1235, 0.4429], ["O", 0.3871, 0.4962, 0.6029], ["Al", 0.6105, 0.6315, 0.5105], ["O", 0.8681, 0.595, 0.898], ["Al", 0.3569, 0.1946, 0.6484], ["O", 0.527, 0.7334, 0.6094], ["N", 0.0154, 0.5675, 0.8075], ["N", 0.3909, 0.3429, 0.4609], ["Nd", 0.1064, 0.6566, 0.6715], ["Al", 0.9648, 0.8561, 0.5135], ["O", 0.7804, 0.01, 0.6693], ["O", 0.9248, 0.3598, 0.8869], ["O", 0.5757, 0.6987, 0.8915], ["O", 0.4779, 0.5589, 0.8163], ["O", 0.3998, 0.5296, 0.7296], ["Al", 0.9546, 0.7259, 0.9024], ["O", 0.5754, 0.0977, 0.7176], ["O", 0.4491, 0.1385, 0.6101], ["Al", 0.5166, 0.5749, 0.6089], ["O", 0.6163, 0.5582, 0.5621], ["Al", 0.4671, 0.1, 0.5594], ["O", 0.283, 0.7769, 0.4808], ["Al", 0.6121, 0.0852, 0.9234], ["Al", 0.7398, 0.2122, 0.5235], ["Al", 0.8333, 0.4437, 0.9242], ["O", 0.6072, 0.1285, 0.5331], ["Al", 0.9893, 0.2363, 0.8637], ["O", 0.0155, 0.188, 0.6854], ["Al", 0.9614, 0.47, 0.6135], ["N", 0.3733, 0.9607, 0.7534], ["N", 0.678, 0.945, 0.9476], ["Al", 0.408, 0.8557, 0.5021], ["N", 0.2819, 0.0946, 0.6888], ["O", 0.175, 0.841, 0.7049], ["Al", 0.9091, 0.5949, 0.5092], ["N", 0.8803, 0.3845, 0.9765], ["O", 0.6883, 0.7939, 0.685], ["O", 0.7338, 0.1179, 0.891], ["O", 0.2047, 0.2208, 0.6254]]}, "definitions": "The barrier for holes is the channel's valence edge less the insulator's, and that for electrons is the insulator's conduction edge less the channel's. By our own rule, the glass's valence edge passes over one filled level for every 20 anions, which in oxides usually puts it 0.2 to 0.7 eV under the highest, and with nitrogen can put it further. Its conduction edge passes over up to as many empty levels that are spread over fewer than ten atoms.", "run_times": ["r²SCAN and HSE06 on the channel's crystal in our DFT code (8 atoms): 40 s on 16 vCPUs (AMD EPYC).", "melt, quench and vibrations of the glass with PET-MAD, 6 runs (123 atoms): 3,201 to 4,872 s each on 4 vCPUs (AMD EPYC).", "r²SCAN relaxation of the glass in our DFT code, 6 runs (123 atoms): 141 to 257 s each on 16 vCPUs (AMD EPYC, Intel Xeon).", "levels of the glass in our DFT code, once with HSE06 and twice with dielectric-dependent PBE0, 6 runs (123 atoms): 137 to 252 s each on 16 vCPUs (AMD EPYC, Intel Xeon).", "melt and quench of the insulator on the channel with PET-MAD, 10 runs (247 atoms): 1,049 to 2,420 s each on 16 vCPUs (AMD EPYC).", "r²SCAN relaxation of the stack in our DFT code, 10 runs (247 atoms): 175 to 553 s each on 16 vCPUs (AMD EPYC, Intel Xeon)."]}